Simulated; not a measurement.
{"formula": "BaVF5", "space_group": "C2/c", "property": "relaxed structure and formation energy", "method": {"name": "r²SCAN+U (U = 1 eV on V)", "program": "dft", "known_error": "On oxides and halides with a U in our tests, it missed measured formation enthalpies by 0.03 eV per atom and volumes by 1% on average. Its competing phases and elements may have used any of our builds. Put on one zero, their energies agreed within 0.13 meV per atom in nine of ten, but about one magnetic run in fifty ended in another state."}, "notes": ["A learned potential took the relaxation's first steps, and DFT finished it. No distortion of lower symmetry was looked for, except any that an order of spins or orbitals brings, so the crystal may be unstable against one.", "The hull is built from a list of measured and predicted phases of these elements, in the same method. Most of those were relaxed by a learned potential and then loosely by DFT, which in a few left the potential's cell as it was.", "The energies of the metals with a U, and of O₂, F₂ and Cl₂, each have a shift that is fitted to measured formation enthalpies.", "In our tests on fluorides of Cr and Co, the method favoured the metal's higher valence by about 0.2 eV per metal atom, which bears on the energy above the hull.", "A label such as F1 counts that element's sites, in the structure's order.", "The formation energy is relative to bcc Ba, V's fitted energy and F₂'s fitted energy.", "In our tests on five chlorides and bromides, the gap in r²SCAN with a U was up to 1.5 eV too narrow. We have tested no fluoride, whose gap may be several eV too narrow.", "r²SCAN+U can choose the wrong magnetic order, or give one to a crystal that really has none."], "caution": "Some of these results are doubtful; see the notes after them.", "structure": {"cell": {"a": 9.72, "b": 7.038, "c": 8.095, "beta": 114.36}, "sites": [["Ba", "4e", 0, 0.449, 0.25], ["V", "4a", 0, 0, 0], ["F", "4e", 0, 0.06, 0.25], ["F", "8f", 0.0132, 0.2714, 0.9709], ["F", "8f", 0.2124, 0.0193, 0.6071]], "relaxed_in": "r²SCAN+U (U = 1 eV on V)", "before_relaxation": {"source": "a calculated one from the Alexandria database", "space_group": "C2/c", "cell": {"a": 9.864, "b": 7.129, "c": 8.239, "beta": 114.48}, "sites": [["Ba", "4e", 0, 0.4508, 0.25], ["V", "4a", 0, 0, 0], ["F", "4e", 0, 0.0604, 0.25], ["F", "8f", 0.0133, 0.2736, 0.9726], ["F", "8f", 0.2134, 0.0198, 0.608]]}}, "values": {"formation_energy_eV_per_atom": -3.622, "energy_above_hull_meV_per_atom": 62, "band_gap_eV": 1.91, "gap_is_direct": true, "least_direct_gap_eV": 1.91, "density_g_per_cm3": 3.73, "volume_Å3_per_atom": 18.02, "magnetic_order": "antiferromagnetic", "kind_of_order_is_decided_in_this_method": true, "net_moment_μB_per_formula_unit": 0.0, "dimensions_of_bonding": 3, "is_polar": false, "nearest_neighbours_Å": {"V–F": 1.89, "Ba–F": 2.56}, "neighbours": {"Ba": "7 F (2 at 2.56, 4 at 2.63 and 1 at 2.74 Å) [distorted BaF₇ pentagonal bipyramid]", "V": "6 F (2 at 1.89, 2 at 1.94 and 2 at 2.07 Å) [VF₆ octahedron, angles 87 to 93°]", "F1": "2 V at 2.07 Å (156° apart) and 1 Ba at 2.74 Å", "F2": "1 V at 1.94 Å and 2 Ba at 2.63 Å", "F3": "1 V at 1.89 Å and 1 Ba at 2.56 Å"}, "shortest_distances_of_other_pairs_Å": {"Ba–V": 3.75}, "lowest_mixture_of_other_formulas": [{"formula": "Ba2V3F12", "space_group": "P-1", "share_of_atoms": 0.607, "formation_energy_eV_per_atom": -3.558, "structure_is_by_analogy": true}, {"formula": "BaVF6", "space_group": "R-3m", "share_of_atoms": 0.286, "formation_energy_eV_per_atom": -3.564, "structure_is_by_analogy": true}, {"formula": "BaF2", "space_group": "Fm-3m", "share_of_atoms": 0.107, "formation_energy_eV_per_atom": -4.197, "structure_is_from": "the Materials Project"}], "energy_above_that_mixture_meV_per_atom": 6}, "notes_on_the_results": {"notes": ["Through its 7 F, Ba shares edges with 2 Ba and 2 V, and corners with 4 V. Through its 6 F, V shares edges with 2 Ba, and corners with 4 Ba and 2 V (V–F–V 156°).", "The crystal lies 62 meV per atom above another structure of this formula, one built by analogy with a form of BaMnF₅, in space group P2_12_12_1. That structure has a formation energy of −3.684 eV per atom and 14.4 Å³ per atom, and is listed with 28 atoms in its primitive cell. On its own mesh of k-points, that structure's gap is 1.9 eV in r²SCAN+U (a full calculation may find another magnetic order, and a gap that differs by about 1 eV).", "Occupations of the d shells' natural orbitals, out of 1 for each spin, with U = 1 eV on V: V, majority 0.99 × 2, 0.23, 0.15, 0.13 and minority 0.20, 0.14, 0.10, 0.07, 0.06.", "The electrons with a U may settle in several states, and this is the lowest that a search found in this cell.", "The band gap is direct, at the zone-boundary point k = (0.5, 0.5, 0). Here k is in the reciprocal axes of the conventional cell."]}, "run_times": {"relaxation_and_ground_state": ["The learned potential PET-OMat, first guess at the structure, which DFT may not use (14 atoms): 11 s on 4 vCPUs (AMD EPYC).", "r²SCAN+U single point, 10 runs (14 atoms): from 12 s (45 k-points, light settings) to 23 s (45 k-points, spin-polarised) on 4 vCPUs (AMD EPYC), summing to 2.9 min.", "r²SCAN+U single point, 9 runs (spin-polarised): from 10 s (14 atoms, 45 k-points, light settings) to 30 s (14 atoms, 144 k-points) on 16 vCPUs (AMD EPYC), summing to 2.5 min.", "r²SCAN+U search for the lowest filling of the orbitals, 2 runs (14 atoms, 12 k-points, spin-polarised, light settings): 15 s to 2.9 min each on 4 vCPUs (AMD EPYC).", "r²SCAN+U relaxation (14 atoms, 45 k-points, spin-polarised, 7 steps): 19 s on 16 vCPUs (AMD EPYC).", "r²SCAN+U single point with band energies, 2 runs (14 atoms, 144 k-points, spin-polarised): 22 s (bands at 48 k-points) and 34 s (bands at 179 k-points) on 16 vCPUs (AMD EPYC).", "Together these used 85 vCPU-minutes."]}}